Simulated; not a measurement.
{"conductor": "Ru (hcp)", "boundary": "(11-24)[1-100] symmetric tilt boundary", "disorientation_deg": 76, "guest": "Ti", "series": ["The resistance that guests add to the (11-24)[1-100] symmetric tilt boundary of Ru (hcp)", "The resistance that Ti adds to conductors' grain boundaries"], "method": "Landauer transmission at zero bias between two semi-infinite perfect crystals, from plane-wave PAW DFT in our DFT code, in r²SCAN, PBEsol and LAK (the meta-GGA of Lebeda, Aschebrock and Kümmel), all on one structure. The junction's potential comes from a slab of 118 atoms, with about 15 Å or more of each crystal, k-points that span 38 Å or more, a Gaussian smearing of 0.1 eV and no search for lower electronic states. Each crystal's potential comes from a bulk run of its own. The plane waves fade out smoothly around 450 eV in r²SCAN, 360 eV in PBEsol and 570 eV in LAK. The conductance per area, G, is averaged over the electrons' energies at 300 K, with the atoms at rest, and is summed over 653 inequivalent k-points in r²SCAN, which the program refined. With G₁ and G₂ the perfect crystals' ballistic conductances, the specific resistance is 1/G − (1/G₁ + 1/G₂)/2, a formula that takes the arriving electrons' directions to be randomised. 1 fΩ m² is 10⁻¹⁵ Ω m². Those sizes and methods are of the cell with 3.1 guests per nm². The clean boundary has the same cutoffs, in its own repeat.", "structure_found_by": "The clean boundary is flat, ordered and at 0 K. 1,062 trials on interatomic potentials, ranked by the learned potential PET-MAD, proposed its forms. r²SCAN relaxed the best in a periodic bicrystal, whose boundaries are about 13 Å apart, and this is the lowest that ended soundly, or the simplest that ties with it. It was then set between two perfect crystals at r²SCAN's lattice, which were held at the offset of that bicrystal's grains, and r²SCAN relaxed the 20 Å between them again, in a slab with about 7 Å or more of each. At 1.55 guests per nm², a learned potential proposed the guest's sites, r²SCAN relaxed 6 of them, and the lowest sound one was taken. Each denser cell starts from that site in a smaller repeat, with no new search, so it needn't be the lowest form at its coverage, and whether it would form wasn't calculated. Every cell was relaxed as a bicrystal with guests at one of its two boundaries, whose grains could part and slide, and then between perfect crystals as the clean one was. The guests are an ordered array, and not a random one. The dilute guest had no moment over 0.1 μB, so no cell has spin.", "tests": "On 15 ordered grain boundaries in 11 conductors, 25 Å of each crystal in the slab changed the resistance by at most 0.5%. Relaxing a region about 10 Å thicker around each of those boundaries changed its resistance by at most 2%. As a second code, SIESTA with TBtrans repeated 200 of our smaller ordered boundaries in PBEsol, on the same structures and by the same formula. Of those, 95 had a guest, and 183 were drawn at random. It gave no result on 2 more. Our DFT code's whole resistance differed from SIESTA's by a median 1.3%, and by at most 20%. In seven null tests, in which the guest was the host's own atom in a shaken supercell, the resistance came within 1.5% of the clean boundary's, and our margin for a real change is twice that. Without the refined run, what the guests add in the main method moved by a median 0.2% of the clean boundary's resistance, and by at most 3%, in 51 cells of 19 cases. A null test at copper's coherent twin was then 3.6% off, so without that run the margin is 7% at a boundary that reflects under a tenth.", "lab_check": "We found no usable measurement of what a known amount of an impurity adds to a boundary's resistance. On elemental metals' clean boundaries this method missed its lab check, as in earlier studies, since real polycrystals resisted up to several times as much.", "the_dilute_site": {"about": "In r²SCAN, PBEsol and RPBE, on r²SCAN's structures, scaled to each method's lattice, at a fixed length and at 0 K. A negative energy favours the boundary over the guest's lowest site in the bulk. In 20 tests, twice the area moved such an energy by about 0.04 eV on average (3 to 6% of the mean size), and by 0.2 eV at most. The lab check above isn't of these energies.", "sort": "in place of Ru", "distance_from_the_boundary's_plane_A": 0.0, "segregation_energy_eV": {"r²SCAN": -0.37, "PBEsol": -0.42, "RPBE": -0.38}}, "by_coverage": [{"guests_per_nm2": 1.55, "guests'_spacing_along_their_rows_and_between_those_A": [8.3, 7.7], "doubts": ["Some of these results are doubtful; see the notes after them."], "results": {"r²SCAN": {"specific_resistance_fOhm_m2": 0.723, "conductance_per_fOhm_m2": 0.7752, "perfect_crystal's_ballistic_conductance_per_fOhm_m2": 1.76, "percent_of_channels_reflected": 56.1, "program's_estimate_of_the_k_sum's_error_in_the_conductance_percent": 0.9}, "PBEsol": {"specific_resistance_fOhm_m2": 0.721, "conductance_per_fOhm_m2": 0.7746, "perfect_crystal's_ballistic_conductance_per_fOhm_m2": 1.75, "percent_of_channels_reflected": 55.8, "program's_estimate_of_the_k_sum's_error_in_the_conductance_percent": 0.9}, "LAK": {"specific_resistance_fOhm_m2": 0.736, "conductance_per_fOhm_m2": 0.7686, "perfect_crystal's_ballistic_conductance_per_fOhm_m2": 1.77, "percent_of_channels_reflected": 56.6, "program's_estimate_of_the_k_sum's_error_in_the_conductance_percent": 0.9}}, "clean_boundary's_specific_resistance_fOhm_m2": {"r²SCAN": 0.743, "PBEsol": 0.741, "LAK": 0.749}, "added_resistance_fOhm_m2": {"r²SCAN": -0.019, "PBEsol": -0.02, "LAK": -0.013}, "added_as_percent_of_the_clean": {"r²SCAN": -3, "PBEsol": -3, "LAK": -2}, "agreement": "The change is within our margin of 3% in every method.", "in_r²SCAN": {"guest's_neighbours_within_1.25_times_its_shortest_bonds_A": {"Ru": [2.73, 2.73, 2.77, 2.77, 2.79, 2.79, 2.81, 2.81, 2.82, 2.82, 2.82, 2.82]}, "widening_over_the_clean_boundary_A": 0.03, "grains'_slide_from_the_start_A": 0.0, "largest_change_in_a_distance_under_3.5_A_from_the_start_A": 0.01, "guest's_Bader_charge_e": 1.45}, "notes_on_the_results": {"doubts": ["In r²SCAN and PBEsol and LAK this cell or the clean one lacks the second, refined self-consistent run, so their difference is less sure.", "In the transmission's longer slab r²SCAN leaves a force of 0.17 eV/Å on a relaxed atom."]}}, {"guests_per_nm2": 3.1, "guests'_spacing_along_their_rows_and_between_those_A": [4.7, 6.9], "doubts": ["Some of these results are doubtful; see the notes after them."], "results": {"r²SCAN": {"specific_resistance_fOhm_m2": 0.695, "conductance_per_fOhm_m2": 0.7919, "perfect_crystal's_ballistic_conductance_per_fOhm_m2": 1.76, "percent_of_channels_reflected": 55.0, "program's_estimate_of_the_k_sum's_error_in_the_conductance_percent": 0.9}, "PBEsol": {"specific_resistance_fOhm_m2": 0.689, "conductance_per_fOhm_m2": 0.7936, "perfect_crystal's_ballistic_conductance_per_fOhm_m2": 1.75, "percent_of_channels_reflected": 54.7, "program's_estimate_of_the_k_sum's_error_in_the_conductance_percent": 0.9}, "LAK": {"specific_resistance_fOhm_m2": 0.71, "conductance_per_fOhm_m2": 0.784, "perfect_crystal's_ballistic_conductance_per_fOhm_m2": 1.77, "percent_of_channels_reflected": 55.6, "program's_estimate_of_the_k_sum's_error_in_the_conductance_percent": 0.9}}, "clean_boundary's_specific_resistance_fOhm_m2": {"r²SCAN": 0.743, "PBEsol": 0.741, "LAK": 0.749}, "added_resistance_fOhm_m2": {"r²SCAN": -0.048, "PBEsol": -0.052, "LAK": -0.039}, "added_as_percent_of_the_clean": {"r²SCAN": -6, "PBEsol": -7, "LAK": -5}, "agreement": "All 3 methods with a value have it lower the resistance, by 5% to 7%.", "in_r²SCAN": {"guest's_neighbours_within_1.25_times_its_shortest_bonds_A": {"Ru": [2.75, 2.75, 2.76, 2.76, 2.8, 2.8, 2.8, 2.8, 2.8, 2.81, 2.84, 2.84]}, "widening_over_the_clean_boundary_A": 0.06, "grains'_slide_from_the_start_A": 0.01, "largest_change_in_a_distance_under_3.5_A_from_the_start_A": 0.06, "guest's_Bader_charge_e": 1.45}, "notes_on_the_results": {"doubts": ["In r²SCAN and PBEsol and LAK this cell or the clean one lacks the second, refined self-consistent run, so their difference is less sure.", "In the transmission's longer slab r²SCAN leaves a force of 0.19 eV/Å on a relaxed atom."]}}], "the_boundary": {"about": "In r²SCAN, for the clean boundary in the periodic bicrystal. A bond joins atoms within 3.24 Å. An atom is disturbed if its neighbours lie, as a root mean square, over a tenth of the shortest bond from their places in either grain.", "lattice_constants_A": [2.704, 2.704, 4.262], "energy_J_m2": 1.985, "excess_volume_A3_per_A2": 0.33, "repeat's_area_A2": 32.3, "the_boundary's_plane_is": "a mirror", "disturbed_atoms_per_nm2": 31.0, "net_bonds_missing_per_nm2": 18.6, "shortest_distances_A": {"bicrystal": {"Ru–Ru": 2.32}, "bulk": {"Ru–Ru": 2.64}}}, "structure_at_3.1_guests_per_nm2": {"guest's_place_among_the_atoms_between_counted_from_0": 23, "repeat_in_the_plane_A": [[4.6836, 0.0, 0.0], [0.0, 6.8859, 0.0]], "lower_crystal": {"fills_the_heights_below_A": 3.095, "vectors_A": [[4.6836, 0.0, 0.0], [0.0, 6.8859, 0.0], [-2.3418, 1.0619, 0.8369]], "atoms_A": [["Ru", 0.392, 1.19, 6.024], ["Ru", 1.953, -0.129, 7.698]]}, "atoms_between_A": [["Ru", 4.293, 1.431, 3.527], ["Ru", 2.736, 4.875, 3.527], ["Ru", 1.954, 2.506, 4.35], ["Ru", 0.391, 5.947, 4.35], ["Ru", 4.295, 3.573, 5.187], ["Ru", 2.733, 0.128, 5.184], ["Ru", 1.953, 4.626, 6.019], ["Ru", 0.393, 1.188, 6.018], ["Ru", 2.735, 2.238, 6.872], ["Ru", 4.294, 5.682, 6.88], ["Ru", 1.952, 6.761, 7.69], ["Ru", 0.386, 3.313, 7.701], ["Ru", 4.299, 0.933, 8.528], ["Ru", 2.734, 4.369, 8.546], ["Ru", 1.922, 1.984, 9.339], ["Ru", 0.425, 5.433, 9.351], ["Ru", 2.717, 6.497, 10.244], ["Ru", 4.323, 3.052, 10.268], ["Ru", 0.38, 0.69, 11.071], ["Ru", 1.929, 4.144, 11.103], ["Ru", 2.731, 1.743, 11.744], ["Ru", 4.277, 5.152, 11.757], ["Ru", 0.391, 2.687, 12.912], ["Ti", 1.914, 6.213, 12.912], ["Ru", 4.277, 5.153, 14.066], ["Ru", 2.731, 1.743, 14.08], ["Ru", 1.929, 4.145, 14.721], ["Ru", 0.38, 0.69, 14.753], ["Ru", 4.323, 3.052, 15.556], ["Ru", 2.718, 6.498, 15.579], ["Ru", 0.425, 5.434, 16.473], ["Ru", 1.923, 1.985, 16.485], ["Ru", 2.734, 4.37, 17.278], ["Ru", 4.299, 0.934, 17.296], ["Ru", 0.386, 3.314, 18.123], ["Ru", 1.952, 6.761, 18.134], ["Ru", 4.294, 5.683, 18.944], ["Ru", 2.736, 2.238, 18.952], ["Ru", 0.394, 1.188, 19.806], ["Ru", 1.953, 4.627, 19.805], ["Ru", 2.734, 0.129, 20.64], ["Ru", 4.295, 3.574, 20.637], ["Ru", 0.391, 5.948, 21.474], ["Ru", 1.954, 2.506, 21.474], ["Ru", 2.736, 4.876, 22.297], ["Ru", 4.293, 1.431, 22.297]], "upper_crystal": {"fills_the_heights_above_A": 22.729, "vectors_A": [[-4.6836, 0.0, 0.0], [0.0, -6.8859, 0.0], [2.3418, -1.0619, 0.8369]], "atoms_A": [["Ru", 4.295, 0.933, 17.289], ["Ru", 2.734, 2.253, 18.963]]}}, "run_times": ["r²SCAN relaxation between two leads, in our DFT code (78 atoms): 11 s on one H200.", "r²SCAN relaxation of a bicrystal and its third vector, in our DFT code, 2 runs (120 atoms): 37 to 203 s each on 32 vCPUs (AMD EPYC, Intel Xeon).", "r²SCAN relaxation between two leads, in our DFT code, 2 runs (78 to 156 atoms): 93 to 433 s each on 32 vCPUs (Intel Xeon).", "r²SCAN transmission in our DFT code, 3 runs (118 to 236 atoms): 574 to 14,413 s each on 32 vCPUs (AMD EPYC, AMD EPYC 9755).", "PBEsol transmission in our DFT code, 3 runs (118 to 236 atoms): 804 to 7,565 s each on 32 vCPUs (AMD EPYC 9755, Intel Xeon).", "LAK transmission in our DFT code, in which at least one calculation stopped for want of memory (236 atoms): 1,082 s on 32 vCPUs (AMD EPYC 9755).", "LAK transmission in our DFT code, 3 runs (118 to 236 atoms): 1,221 to 7,899 s each on 32 vCPUs (AMD EPYC 9755, Intel Xeon).", "r²SCAN relaxation of a bicrystal and its third vector, in our DFT code, 2 runs (60 atoms): 25 to 186 s each on 16 vCPUs (AMD EPYC, Intel Xeon 6975P-C)."]}